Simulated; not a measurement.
{"series": "Core levels of ammonia and the methylamines, as free molecules", "what_changes": "the number of methyl groups", "about": "These values are gathered from the members' own records, and the series may have further members that aren't given here. A pair of members is compared in the methods that have both. The methods disagree on it if two put it in opposite orders, each by more than any stated margin, and it's otherwise too close to tell if one is within that margin. Signs are counted likewise. A percentage is null where the mean size is within the margin. Agreement between methods doesn't show that they're right.", "quantities": [{"quantity": "N 1s binding energy from the vacuum level, in eV", "methods_and_checks": ["Plane-wave PAW DFT in VASP 6.6.1, as the difference of total energies with and without a core hole, corrected on a surface for the hole's periodic images. Each functional takes the same structure, which r²SCAN+rVV10 in our DFT code relaxed, mostly from a learned potential's proposal. Each element's binding energies are tied to one measured line, so the functionals' agreement on their size shows little, and it's their changes between members that test them. The runs have a frozen core, and on our test molecules r²SCAN's 2p shifts of Al, Si, P and S were on average 6 to 7% larger than all-electron PySCF's, by up to 0.6 eV, and some metals' were off by as large a share or more. A small shift whose initial- and final-state parts nearly cancel can be off by a larger one. A member with unlike atoms of an element gives the sort that its note names. Unless the quantity names an element, that atom can be of another element from one member to the next, as the one that binds comes first. Outside metals each face has its own zero, its vacuum level, so a change of binding energy between faces includes that of their potentials, and spectra wouldn't show it as it stands. Members can differ in their site and coverage, and their own records have the known errors."], "members": [{"member": "NH3", "note": "1s of N bonded to 3 H", "r²SCAN": 405.52, "HSE06": 405.52, "RPBE": 405.52, "PBEsol": 405.52}, {"member": "MeNH2", "note": "1s of N bonded to 2 H and C", "r²SCAN": 405.1, "HSE06": 405.11, "RPBE": 405.08, "PBEsol": 405.15}, {"member": "HNMe2", "note": "1s of N bonded to H and 2 C", "r²SCAN": 404.86, "HSE06": 404.88, "RPBE": 404.84, "PBEsol": 404.96}, {"member": "NMe3", "note": "1s of N bonded to 3 C", "r²SCAN": 404.75, "HSE06": 404.79, "RPBE": 404.74, "PBEsol": 404.91}], "agreement": {"margin": 0.1, "all methods": {"on_each_member's_sign": {"agree": 4, "disagree": 0}, "on_each_pair's_order": {"agree": 5, "disagree": 0, "too_close_to_tell": 1}}, "HSE06 against r²SCAN": {"on_each_member's_sign": {"agree": 4, "disagree": 0}, "on_each_pair's_order": {"agree": 5, "disagree": 0, "too_close_to_tell": 1}, "mean_difference": 0.0175, "mean_absolute_difference_as_percent_of_the_mean_size": 0.0, "mean_absolute_difference_in_changes_between_members_as_percent_of_their_mean_size": 5.1}, "RPBE against r²SCAN": {"on_each_member's_sign": {"agree": 4, "disagree": 0}, "on_each_pair's_order": {"agree": 5, "disagree": 0, "too_close_to_tell": 1}, "mean_difference": -0.0125, "mean_absolute_difference_as_percent_of_the_mean_size": 0.0, "mean_absolute_difference_in_changes_between_members_as_percent_of_their_mean_size": 2.7}, "PBEsol against r²SCAN": {"on_each_member's_sign": {"agree": 4, "disagree": 0}, "on_each_pair's_order": {"agree": 5, "disagree": 0, "too_close_to_tell": 1}, "mean_difference": 0.0775, "mean_absolute_difference_as_percent_of_the_mean_size": 0.0, "mean_absolute_difference_in_changes_between_members_as_percent_of_their_mean_size": 20.8}}}, {"quantity": "C 1s binding energy from the vacuum level, in eV", "methods_and_checks": ["Plane-wave PAW DFT in VASP 6.6.1, as the difference of total energies with and without a core hole, corrected on a surface for the hole's periodic images. Each functional takes the same structure, which r²SCAN+rVV10 in our DFT code relaxed, mostly from a learned potential's proposal. Each element's binding energies are tied to one measured line, so the functionals' agreement on their size shows little, and it's their changes between members that test them. The runs have a frozen core, and on our test molecules r²SCAN's 2p shifts of Al, Si, P and S were on average 6 to 7% larger than all-electron PySCF's, by up to 0.6 eV, and some metals' were off by as large a share or more. A small shift whose initial- and final-state parts nearly cancel can be off by a larger one. A member with unlike atoms of an element gives the sort that its note names. Unless the quantity names an element, that atom can be of another element from one member to the next, as the one that binds comes first. Outside metals each face has its own zero, its vacuum level, so a change of binding energy between faces includes that of their potentials, and spectra wouldn't show it as it stands. Members can differ in their site and coverage, and their own records have the known errors."], "members": [{"member": "MeNH2", "note": "1s of C bonded to 3 H and N", "r²SCAN": 291.61, "HSE06": 291.62, "RPBE": 291.57, "PBEsol": 291.61}, {"member": "HNMe2", "note": "1s of C bonded to 3 H and N", "r²SCAN": 291.4, "HSE06": 291.42, "RPBE": 291.35, "PBEsol": 291.41}, {"member": "NMe3", "note": "1s of C bonded to 3 H and N", "r²SCAN": 291.27, "HSE06": 291.29, "RPBE": 291.22, "PBEsol": 291.28}], "agreement": {"margin": 0.1, "all methods": {"on_each_member's_sign": {"agree": 3, "disagree": 0}, "on_each_pair's_order": {"agree": 3, "disagree": 0}}, "HSE06 against r²SCAN": {"on_each_member's_sign": {"agree": 3, "disagree": 0}, "on_each_pair's_order": {"agree": 3, "disagree": 0}, "mean_difference": 0.0167, "mean_absolute_difference_as_percent_of_the_mean_size": 0.0, "mean_absolute_difference_in_changes_between_members_as_percent_of_their_mean_size": 2.9}, "RPBE against r²SCAN": {"on_each_member's_sign": {"agree": 3, "disagree": 0}, "on_each_pair's_order": {"agree": 3, "disagree": 0}, "mean_difference": -0.0467, "mean_absolute_difference_as_percent_of_the_mean_size": 0.0, "mean_absolute_difference_in_changes_between_members_as_percent_of_their_mean_size": 2.9}, "PBEsol against r²SCAN": {"on_each_member's_sign": {"agree": 3, "disagree": 0}, "on_each_pair's_order": {"agree": 3, "disagree": 0}, "mean_difference": 0.00667, "mean_absolute_difference_as_percent_of_the_mean_size": 0.0, "mean_absolute_difference_in_changes_between_members_as_percent_of_their_mean_size": 2.9}}}]}